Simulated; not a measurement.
{"formula": "TlVSbCl6", "space_group": "P312", "property": "magnetic ground state among collinear orders", "method": {"name": "r²SCAN+U+rVV10 (U = 1 eV on V)", "program": "dft", "known_error": "On oxides and halides with a U in our tests, it told rightly whether a magnet has a net moment or is an antiferromagnet in 158 of 184, missed measured ordered moments by 0.3 μB on average, and gave an order to 10 of 11 that really have none. Its competing phases and elements may have used any of our builds. Put on one zero, their energies agreed within 0.13 meV per atom in nine of ten, but about one magnetic run in fifty ended in another state."}, "notes": ["The moments are spins alone, and a site's is that within a sphere whose radius is about 0.4 of its atom's shortest bond.", "The values with spin–orbit coupling rest on a further run, with no atom moved and the spins started along c. All the others leave it out.", "In our tests on five chlorides and bromides, the gap in r²SCAN with a U was up to 1.5 eV too narrow.", "With spin–orbit coupling a gap in r²SCAN+U+rVV10 is usually too narrow, so it needn't be nearer the real one than the gap without."], "caution": "Some of these results are doubtful; see the notes after them.", "structure": {"cell": {"a": 6.697, "c": 6.824}, "sites": [["Tl", "1a", 0, 0, 0], ["V", "1d", "1/3", "2/3", 0.5], ["Sb", "1f", "2/3", "1/3", 0.5], ["Cl", "6l", 0.0183, 0.3784, 0.7155]], "relaxed_in": "r²SCAN+U+rVV10 (U = 1 eV on V)", "starting_structure": "a calculated one from the Alexandria database"}, "values": {"magnetic_order": "antiferromagnetic", "kind_of_order_is_decided_in_this_method": true, "net_moment_μB_per_formula_unit": 0.0, "site_moments_μB": {"V": [2.5, -2.5]}, "with_spin_orbit": {"sizes_of_spin_moments_μB": {"V": 2.49}}, "without_it_on_the_same_k_points": {"sizes_of_spin_moments_μB": {"V": 2.5}}, "list_of_orders": [{"order": "the ground state's order (spins opposed in 2/3 of the V–V pairs at 6.70 Å and all at 6.82 Å)", "energy_meV_per_magnetic_atom": -0.7}, {"order": "spins opposed in 2/3 of the V–V pairs at 6.70 Å and none at 6.82 Å", "energy_meV_per_magnetic_atom": -0.5}, {"order": "spins opposed in none of the V–V pairs at 6.70 Å and all at 6.82 Å", "energy_meV_per_magnetic_atom": -0.2}, {"order": "parallel spins", "energy_meV_per_magnetic_atom": 0}]}, "ground_state": {"method": "r²SCAN+U+rVV10", "program": "dft", "energy_above_hull_meV_per_atom": 54}, "notes_on_the_results": {"notes": ["By their coarse meshes of k-points, the list's energies can be several meV off.", "The lowest orders that were compared lie within 1 meV per magnetic atom of each other, so in this method the crystal would order only below about 10 K, if at all, unless other pairs of spins couple more strongly.", "Spins are opposed in 2/3 of the V–V pairs at 6.70 Å and in all at 6.82 Å. The spins form alternating (101) layers, 4.4 Å apart. With its spins parallel, the net moment is 3.00 μB per formula unit, which counts the spin outside the spheres too.", "This is the lowest state found from five collinear starts. The list's distances and energies, per V, are from rougher runs with fewer k-points, on the structure relaxed from parallel spins. With the full k-points, and relaxed only where that promised a gain, this state lies 0.7 meV per V below parallel spins. Relaxing this order promised next to no gain, so its structure is the one to which the parallel start relaxed. The list leaves out the state without moments, which lies at +3215."]}}